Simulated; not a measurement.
{"formula": "Cr3Ir", "space_group": "Pm-3n", "property": "sound speeds, the Debye temperature, and rough estimates of the thermal conductivity", "method": {"name": "Christoffel's equation for sound, starting from the crystal as relaxed in BLYP", "program": "dft", "run_in": "BLYP", "by_quantity": ["Debye temperature, longitudinal speed of sound, transverse speed of sound: BLYP, from the elastic constants"], "in_general": "The elastic constants, from strained cells in the ground state's own method, give the speeds and the Debye temperature. Cahill's model gives the conductivity of a glass, and Slack's formula a rough one for the crystal, with no scattering calculated and the anharmonicity guessed from Poisson's ratio. In our test on 51 measured crystals, with r²SCAN's elastic constants, Slack's was typically off by a factor of 2.6, either way. The ground state's own program gives the stresses. Our own scripts fit the elastic constants to them, and apply the published formulas."}, "values": {"longitudinal_sound_speed_of_a_polycrystal_in_km/s": 5.31, "shear_sound_speed_of_a_polycrystal_in_km/s": 2.83, "Debye_mean_of_the_sound_speeds_in_km/s": 3.15, "highest_sound_speed_in_any_direction_in_km/s": 5.59, "lowest_sound_speed_in_any_direction_in_km/s": 2.6, "acoustic_impedance_of_a_polycrystal_in_MRayl": 57.6, "Debye_temperature_from_the_elastic_constants_in_K": 395, "least_lattice_thermal_conductivity_at_300_K_by_Cahill's_model_in_W/(m_K)": 0.96, "lattice_thermal_conductivity_at_300_K_by_Slack's_formula_in_W/(m_K)": null}, "structure": {"cell": {"a": 4.741}, "sites": [["Cr", "6c", 0.25, 0, 0.5], ["Ir", "2a", 0, 0, 0]], "relaxed_in": "BLYP", "starting_structure": "a measured one from the Crystallography Open Database"}, "notes_on_the_results": {"notes": ["Sound, from the elastic constants by the DFT code's BLYP: in a polycrystal 5.31 km/s lengthwise and 2.83 in shear, from a bulk modulus of 190 GPa, a shear modulus of 86.8 GPa and a density of 10.85 g/cm³. Its acoustic impedance is 57.6 MRayl.", "The three waves' speeds in km/s are 5.59, 2.60 and 2.60 along a. Over all directions they range from 2.60 to 5.59.", "Debye temperature: 395 K, from a mean speed of 3.15 km/s, which is over the single crystal's directions and weights the slowest waves most.", "Cahill's model gives 0.96 W/(m K) at 300 K for the conductivity that its lattice would have as a glass, which is roughly the least that it could have.", "In BLYP it is a metal, whose electrons carry and scatter heat, so Slack's estimate is left out."]}, "run_times": {"this_calculation": ["BLYP relaxation in a fixed cell for the elastic constants, 5 runs (8 atoms, 14×14×14 k-mesh, spin-polarised): from 44 s (1 step) to 7.7 min (6 steps) on 16 vCPUs (AMD EPYC), summing to 24 min."]}}